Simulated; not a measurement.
{"material": "amorphous Ti₀.₉B₀.₁O₁.₉₅ on 4H-SiC", "family": "amorphous insulators on GaN and silicon carbide", "design": {"channel": "4H-SiC", "host": "Ti", "guest": "B", "share": 0.1, "nitrogen": 0}, "what": "one cell of amorphous Ti₀.₉B₀.₁O₁.₉₅", "formula": "Ti32B4O70", "method": "Quenched from the melt with the learned potential PET-MAD, which also gave the vibrations, and relaxed with its cell in r²SCAN (our DFT code). The gap with vibrations is from one snapshot, so its difference from the gap at rest is noisy. A gap is at Γ. It passes over one filled level for every 20 anions, and up to as many empty ones that are spread over fewer than ten atoms. The number of empty levels that are passed over is 2 in r²SCAN, 1 in HSE06, and in dielectric-dependent PBE0 1 at rest and 1 in the snapshot. So those four gaps may not all end on the same level. With 1 empty level passed over in each, and the same filled ones, the gaps would be 3.53, 4.76, 5.50 and 5.19 eV. Our DFT code is version 0.2.0, and VASP is version 6.6.1, in our patched build r10. PET-MAD gives forces in two ways, as the gradient of its energy and by a quicker direct prediction, which needn't agree with it. This cell was quenched with the gradient, and the glasses in the method's own check against measurements with the direct forces. The optical permittivity is from r²SCAN in VASP.", "check_against_measurements": {"summary": "Barriers for holes were compared with 18 photoemission values from three groups, mostly of simple oxides on GaN. A change of insulator within one group's values was 0.63 eV off, against 1.03 eV for predicting no change, but among the metal oxides alone it was hardly better than predicting no change. Barriers for electrons failed the same check (1.6 eV off, no better than no change), and oxynitrides, the interface's own dipole and the other properties are unchecked.", "properties": {"barrier for holes": {"bar": "missed, with an error in a change of 0.63 eV, where 0.5 was allowed and predicting no change gives 1.03", "least_change_taken_as_resolved": "0.65 eV"}}, "failed": {"barrier for electrons": "an error in a change of 1.63 eV, against a bar of 0.50 and 1.60 for predicting no change"}}, "known_limit": "Against 12 measured cases on GaN and SiC, ten of this method's conduction edges were within about 0.8 eV, as often high as low. MgO's was about 3 eV too low, and that of an oxide of Al and Ti 1.5 eV too high. So a change in the barrier for electrons between insulators was no better than predicting none.", "caveats": ["By our own rule, a cell is partly crystallised if its cations' strongest Bragg peak is over half a perfect crystal's. Glassy ones have 0.15 to 0.4 of it, and some lie between.", "The hybrid's gaps of these glasses can miss those of real films by about 2 eV either way. Silica's is 9.9 eV against a measured 8.9 (Afanas'ev and Stesmans, 2000), and MgO's barriers on GaN are 2.3 eV for holes and 0.1 for electrons, against a measured 1.2 and 2.8 (Supardan and colleagues, 2019)."], "quench_ps": 14.1, "partly_crystallised": false, "density_g_cm3": 2.945, "optical_permittivity_zz": 4.054, "gap_ev": {"r2scan": 3.613, "hse06": 4.758, "dielectric_dependent_pbe0": 5.495, "dielectric_dependent_pbe0_with_vibrations": 5.193}, "cations": {"B": {"anions_around": 3.25, "median_bond_angstrom": 1.383}, "Ti": {"anions_around": 4.781, "median_bond_angstrom": 1.865}}, "largest_force_left_ev_angstrom": 0.043, "structure_from_learned_potential": {"lattice_angstrom": [[11.581, 0.0, 0.0], [0.0, 11.581, 0.0], [0.0, 0.0, 11.581]], "sites_fractional": [["O", 0.4403, 0.2161, 0.5805], ["Ti", 0.625, 0.4513, 0.2688], ["O", 0.7854, 0.5854, 0.9845], ["O", 0.5346, 0.7923, 0.5624], ["Ti", 0.5538, 0.1069, 0.5834], ["Ti", 0.9651, 0.3726, 0.5271], ["Ti", 0.9566, 0.0715, 0.2894], ["Ti", 0.3175, 0.1183, 0.6847], ["Ti", 0.1333, 0.6241, 0.4842], ["Ti", 0.6613, 0.1242, 0.0366], ["O", 0.8873, 0.2383, 0.5528], ["O", 0.3188, 0.8067, 0.6701], ["O", 0.6403, 0.2917, 0.9966], ["O", 0.4936, 0.1369, 0.9868], ["O", 0.7151, 0.7959, 0.9103], ["O", 0.0778, 0.8286, 0.2492], ["O", 0.5528, 0.4349, 0.6149], ["Ti", 0.0804, 0.4578, 0.0104], ["O", 0.0537, 0.012, 0.4001], ["O", 0.5825, 0.5892, 0.3194], ["O", 0.9692, 0.8553, 0.009], ["O", 0.8754, 0.7081, 0.1718], ["O", 0.3494, 0.5602, 0.214], ["Ti", 0.1085, 0.1599, 0.1012], ["O", 0.9495, 0.6799, 0.8475], ["O", 0.3189, 0.1061, 0.8318], ["O", 0.2005, 0.6021, 0.3482], ["O", 0.3007, 0.744, 0.2272], ["O", 0.4449, 0.0088, 0.6474], ["O", 0.6764, 0.1511, 0.6697], ["O", 0.8169, 0.4625, 0.5571], ["O", 0.3465, 0.621, 0.9773], ["Ti", 0.5337, 0.7077, 0.4191], ["Ti", 0.8334, 0.5972, 0.4465], ["Ti", 0.4302, 0.352, 0.6758], ["O", 0.5253, 0.829, 0.3194], ["O", 0.8175, 0.155, 0.0139], ["O", 0.2672, 0.2921, 0.678], ["O", 0.8751, 0.7486, 0.4608], ["Ti", 0.3687, 0.0363, 0.9851], ["O", 0.0191, 0.8271, 0.6606], ["Ti", 0.249, 0.6418, 0.0919], ["O", 0.2019, 0.0187, 0.6384], ["O", 0.0755, 0.3325, 0.4169], ["O", 0.213, 0.796, 0.0191], ["O", 0.6974, 0.4632, 0.1241], ["O", 0.7125, 0.5423, 0.784], ["Ti", 0.3944, 0.877, 0.247], ["B", 0.3137, 0.6387, 0.3079], ["O", 0.4875, 0.3799, 0.2366], ["Ti", 0.3413, 0.3984, 0.19], ["Ti", 0.6889, 0.1778, 0.332], ["Ti", 0.1506, 0.8941, 0.3698], ["O", 0.8449, 0.167, 0.3333], ["O", 0.8049, 0.5327, 0.3075], ["Ti", 0.8364, 0.5584, 0.1449], ["Ti", 0.489, 0.2995, 0.955], ["O", 0.6789, 0.6246, 0.5141], ["Ti", 0.4349, 0.5723, 0.855], ["O", 0.3678, 0.3351, 0.0444], ["O", 0.6706, 0.3286, 0.3604], ["Ti", 0.6841, 0.5156, 0.627], ["Ti", 0.0533, 0.7561, 0.9324], ["O", 0.8416, 0.9859, 0.5926], ["O", 0.1925, 0.5502, 0.6057], ["O", 0.6633, 0.9813, 0.9719], ["Ti", 0.7912, 0.6818, 0.8375], ["Ti", 0.1779, 0.8657, 0.6581], ["O", 0.0467, 0.2707, 0.9989], ["O", 0.6117, 0.0913, 0.4402], ["B", 0.2516, 0.8423, 0.9166], ["O", 0.0424, 0.3797, 0.6563], ["O", 0.0937, 0.6252, 0.0236], ["Ti", 0.4763, 0.8337, 0.6962], ["Ti", 0.7047, 0.4524, 0.9493], ["O", 0.5407, 0.4705, 0.922], ["B", 0.652, 0.8952, 0.8907], ["Ti", 0.9043, 0.2351, 0.9179], ["Ti", 0.1827, 0.4286, 0.7137], ["O", 0.4929, 0.6888, 0.7806], ["O", 0.9092, 0.1519, 0.7859], ["O", 0.1295, 0.4532, 0.8583], ["O", 0.3524, 0.8968, 0.9014], ["Ti", 0.8792, 0.8324, 0.5978], ["O", 0.79, 0.7469, 0.6923], ["O", 0.8265, 0.3666, 0.8927], ["Ti", 0.9438, 0.8468, 0.1677], ["O", 0.9925, 0.5488, 0.4724], ["O", 0.2923, 0.954, 0.3397], ["O", 0.1655, 0.835, 0.8314], ["O", 0.4171, 0.954, 0.1171], ["B", 0.1346, 0.2939, 0.3246], ["O", 0.2434, 0.3274, 0.2928], ["O", 0.4838, 0.2816, 0.7971], ["O", 0.082, 0.2111, 0.2531], ["O", 0.2015, 0.4655, 0.1011], ["O", 0.2428, 0.0997, 0.0548], ["O", 0.3532, 0.4798, 0.754], ["O", 0.9514, 0.4642, 0.1068], ["Ti", 0.8323, 0.1301, 0.6501], ["O", 0.1575, 0.7905, 0.4955], ["O", 0.3864, 0.6613, 0.4044], ["O", 0.5835, 0.9056, 0.7968], ["O", 0.0152, 0.0451, 0.1326], ["O", 0.6442, 0.1279, 0.1898], ["O", 0.8645, 0.9475, 0.2573]]}, "structure_after_r2scan": {"lattice_angstrom": [[11.756, -0.107, 0.086], [-0.107, 11.264, 0.005], [0.086, 0.005, 11.475]], "sites_fractional": [["O", 0.4483, 0.2285, 0.5723], ["Ti", 0.6201, 0.446, 0.2654], ["O", 0.7831, 0.5928, 0.9912], ["O", 0.5328, 0.7902, 0.5635], ["Ti", 0.5556, 0.1142, 0.5869], ["Ti", 0.9667, 0.3691, 0.5317], ["Ti", 0.9532, 0.0799, 0.2893], ["Ti", 0.3171, 0.1255, 0.6864], ["Ti", 0.1243, 0.6262, 0.4824], ["Ti", 0.6583, 0.1252, 0.0375], ["O", 0.8821, 0.2337, 0.5559], ["O", 0.3184, 0.8072, 0.6648], ["O", 0.6393, 0.2883, 0.9816], ["O", 0.4912, 0.1355, 0.9873], ["O", 0.7423, 0.814, 0.8825], ["O", 0.0796, 0.8315, 0.2482], ["O", 0.5582, 0.4606, 0.6285], ["Ti", 0.0804, 0.4525, 0.013], ["O", 0.0484, 0.0226, 0.4014], ["O", 0.5771, 0.589, 0.3087], ["O", 0.971, 0.8521, 0.0075], ["O", 0.8806, 0.7063, 0.1804], ["O", 0.3483, 0.5555, 0.216], ["Ti", 0.1117, 0.1584, 0.099], ["O", 0.9579, 0.6693, 0.8462], ["O", 0.3117, 0.1095, 0.8352], ["O", 0.2004, 0.5984, 0.3518], ["O", 0.299, 0.7437, 0.2301], ["O", 0.4427, 0.0165, 0.6518], ["O", 0.6736, 0.1573, 0.678], ["O", 0.8134, 0.4694, 0.563], ["O", 0.3423, 0.6179, 0.9794], ["Ti", 0.533, 0.7074, 0.4158], ["Ti", 0.8349, 0.5966, 0.4409], ["Ti", 0.4355, 0.365, 0.6689], ["O", 0.5215, 0.8345, 0.3198], ["O", 0.8144, 0.1592, 0.0286], ["O", 0.2695, 0.2966, 0.6713], ["O", 0.8933, 0.7501, 0.4563], ["Ti", 0.3679, 0.0337, 0.9829], ["O", 0.0174, 0.8258, 0.6628], ["Ti", 0.247, 0.6399, 0.0962], ["O", 0.2047, 0.0215, 0.6349], ["O", 0.0791, 0.3234, 0.4254], ["O", 0.2146, 0.7992, 0.0186], ["O", 0.699, 0.4537, 0.123], ["O", 0.7117, 0.5372, 0.7983], ["Ti", 0.3915, 0.8806, 0.2494], ["B", 0.3133, 0.6355, 0.3113], ["O", 0.4868, 0.371, 0.2229], ["Ti", 0.3403, 0.3915, 0.1882], ["Ti", 0.688, 0.1739, 0.3336], ["Ti", 0.1461, 0.9048, 0.3692], ["O", 0.8432, 0.1802, 0.3262], ["O", 0.7992, 0.5229, 0.3069], ["Ti", 0.8369, 0.5538, 0.146], ["Ti", 0.4838, 0.3009, 0.9503], ["O", 0.6833, 0.6327, 0.4958], ["Ti", 0.4347, 0.5732, 0.8577], ["O", 0.3593, 0.3322, 0.0365], ["O", 0.6568, 0.3243, 0.3664], ["Ti", 0.6942, 0.5441, 0.6322], ["Ti", 0.0574, 0.7528, 0.9334], ["O", 0.8299, 0.9733, 0.6033], ["O", 0.184, 0.5596, 0.6076], ["O", 0.6627, 0.9818, 0.967], ["Ti", 0.803, 0.6754, 0.8428], ["Ti", 0.1798, 0.8646, 0.6554], ["O", 0.0483, 0.2668, 0.9947], ["O", 0.6198, 0.0819, 0.4476], ["B", 0.2543, 0.8401, 0.9128], ["O", 0.042, 0.3747, 0.662], ["O", 0.0944, 0.6243, 0.0314], ["Ti", 0.4742, 0.8377, 0.6966], ["Ti", 0.7037, 0.4497, 0.9481], ["O", 0.537, 0.4722, 0.9291], ["B", 0.6625, 0.9024, 0.8762], ["Ti", 0.9021, 0.2327, 0.9247], ["Ti", 0.1832, 0.4311, 0.7127], ["O", 0.4957, 0.6947, 0.787], ["O", 0.899, 0.1437, 0.7934], ["O", 0.1351, 0.4568, 0.8604], ["O", 0.357, 0.8915, 0.8931], ["Ti", 0.8815, 0.8208, 0.6001], ["O", 0.7971, 0.7005, 0.6764], ["O", 0.8338, 0.3703, 0.9001], ["Ti", 0.9469, 0.8503, 0.1694], ["O", 0.9893, 0.5387, 0.4666], ["O", 0.2872, 0.9643, 0.3353], ["O", 0.1687, 0.8326, 0.829], ["O", 0.417, 0.9486, 0.1137], ["B", 0.1382, 0.291, 0.3293], ["O", 0.2484, 0.3211, 0.3013], ["O", 0.4755, 0.2831, 0.7921], ["O", 0.0819, 0.2167, 0.2491], ["O", 0.1965, 0.4587, 0.1083], ["O", 0.2439, 0.094, 0.0604], ["O", 0.3516, 0.4881, 0.7505], ["O", 0.9494, 0.4587, 0.1067], ["Ti", 0.8242, 0.1245, 0.6568], ["O", 0.1554, 0.7959, 0.4928], ["O", 0.3866, 0.6582, 0.406], ["O", 0.5918, 0.9103, 0.7852], ["O", 0.0147, 0.0426, 0.1318], ["O", 0.6353, 0.1259, 0.1924], ["O", 0.863, 0.9502, 0.2587]]}, "run_times": ["r²SCAN and HSE06 on the channel's crystal in our DFT code (8 atoms): 8 s on 16 vCPUs (Intel Xeon).", "melt and quench of the insulator on the channel with PET-MAD, 10 runs (283 atoms): 676 to 2,225 s each on 16 vCPUs (AMD EPYC, Intel Xeon).", "r²SCAN relaxation of the stack in our DFT code, 10 runs (379 atoms): 234 to 877 s each on 16 vCPUs (AMD EPYC, Intel Xeon).", "melt, quench and vibrations of the glass with PET-MAD, on its energy's gradient, 6 runs (106 atoms): 3,892 to 4,094 s each on 4 vCPUs (AMD EPYC).", "r²SCAN relaxation of the glass in our DFT code, 6 runs (106 atoms): 137 to 436 s each on 16 vCPUs (AMD EPYC, Intel Xeon).", "levels of the glass in our DFT code, once with HSE06 and twice with dielectric-dependent PBE0, 6 runs (106 atoms): 332 to 733 s each on 16 vCPUs (AMD EPYC, Intel Xeon)."]}